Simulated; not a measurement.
{"subject": "Segregation of Al in place of Ta to the (11-22) twin boundary of TaN (WC type)", "series": ["Guests in place of Ta at the (11-22) twin boundary of TaN (WC type), in which the guest changes", "Al in place of Ta at the grain boundaries of TaN (WC type), in which the boundary changes"], "method": "Plane-wave PAW r²SCAN, at a cutoff of 510 eV, with no spin–orbit coupling, zero-point energy or entropy. The periodic cell has 208 sites and one guest for every 0.84 nm² of the boundary, 9.7 Å from its images. Its size is fixed, and its second boundary, whose atoms are held, is 14.3 Å away. The learned potential PET-MAD proposed forms at the boundary from 29 starts. r²SCAN relaxed 5 of those forms, mostly the likeliest to be lowest. The perfect crystal, in a cell of 128 sites, was searched likewise. Throughout, the perfect crystal included, the guest replaces one Ta atom. It may prefer another sort of site, which isn't compared here. A guest beside a vacancy wasn't tried, and a large one may lie lower there. Relaxations ran to 0.015 eV/Å, looser than the program's default, on 4 k-points with a Gaussian smearing of 0.25 eV. Each energy is a single point on 24 k-points, at a smearing of 0.15 eV, with a search for lower electronic states, extrapolated to no smearing. In those the program solves a few k-points and interpolates to the rest, which isn't its default, and the search's trials take a coarser mesh. The other cells' meshes are about as dense. The other methods are such single points on r²SCAN's lowest structures, scaled to their own volume of TaN: PBEsol (480 eV, lengths × 0.9954) and RPBE (480 eV, lengths × 1.0098). Neighbours are an element's atoms up to 1.25 times as far as its nearest. A Bader charge is left out where the program warned that the basins are ill-defined. A segregation energy is a form's energy less that of the guest's lowest form in the perfect crystal, so a negative one means that the boundary binds it. The perfect crystal's lowest form was also relaxed in r²SCAN in a cell of 432 sites. That changes its lowest energy by -0.11 eV in r²SCAN, and the segregation energies count from there. PBEsol and RPBE take r²SCAN's change. Whether the guest would dissolve or precipitate isn't tested.", "known_errors": "In our tests on 6 cases in conducting compounds, twice the area moved the lowest segregation energy by 0.03 eV on average (3% of the mean size, and at most 0.05 eV), and the change in the work of separation by 0.02 eV on average (2% of the mean size, and at most 0.03 eV). Harder searches on other potentials found a form over 0.05 eV lower, in the bulk or at the boundary, in 1 of 20 random cases, and on the faces in 1 of 20. The wider cells were of NiAl, RuAl and TiN, the searches were in those, ZrN and TaN, and neither had a silicide or an antisite. ", "lab_check": "Too few measurements could be compared to pass or fail our segregation energies in conducting compounds. Against the only one, a loosely measured free energy in NiAl, r²SCAN bound the guest too strongly, by 438% of the measured size.", "clean_boundary": {"method": "r²SCAN", "crystal": "WC type", "disorientation_deg": 103.69, "energy_J_m2": 2.874, "excess_volume_A": 0.91, "work_of_separation_J_m2": 3.83, "roomiest_hole_radius_A": 2.39, "roomiest_hole_radius_in_the_bulk_A": 1.84, "repeat_in_coincidence_cells": 1, "found_by": "A search of 1,150 trials on interatomic potentials, ranked by the learned PET-MAD, varied the grains' slide, the boundary's number of atoms and its repeat, at the crystal's composition. r²SCAN relaxed the lowest candidates, and this is the lowest of those that ended soundly, or the simplest that ties with it."}, "in_the_perfect_crystal": [{"form": "in place of Ta", "r²SCAN": {"site_without_the_guest": {"neighbours": "6 N at a mean 2.23 Å and 8 Ta at a mean 2.92 Å", "Voronoi_volume_A3": 10.8}, "guest_to_neighbours_A": {"N": [2.24, 2.24, 2.24, 2.24, 2.24, 2.24], "Ta": [2.87, 2.87, 2.91, 2.91, 2.91, 2.91, 2.92, 2.92]}, "guest_Voronoi_volume_A3": 10.9, "largest_move_of_the_host_A": 0.03, "guest_Bader_charge_e": 2.35, "guest_Hirshfeld_moment_muB": 0.0}, "PBEsol": {"guest_Hirshfeld_moment_muB": 0.0}, "RPBE": {"guest_Hirshfeld_moment_muB": 0.0}}], "at_the_boundary": [{"form": "off its site, 0.3 Å from the plane, with one Ta site left empty 1.9 Å away", "such_places_per_nm2": 9.55, "r²SCAN": {"site_without_the_guest": {"neighbours": "5 N at a mean 2.20 Å and 7 Ta at a mean 3.05 Å", "Voronoi_volume_A3": 13.3}, "guest_off_that_site_A": 1.93, "guest_to_neighbours_A": {"N": [1.95, 2.09], "Ta": [2.64, 2.7, 2.74, 2.78, 2.95]}, "guest_Voronoi_volume_A3": 15.5, "largest_move_of_the_host_A": 0.23, "guest_Hirshfeld_moment_muB": 0.02, "segregation_energy_eV": -1.72}, "PBEsol": {"guest_Hirshfeld_moment_muB": 0.0}, "RPBE": {"guest_Hirshfeld_moment_muB": 0.0}}, {"form": "in place of Ta, 1.0 Å from the plane (the roomiest site)", "such_places_per_nm2": 9.55, "r²SCAN": {"site_without_the_guest": {"neighbours": "5 N at a mean 2.23 Å and 7 Ta at a mean 3.00 Å", "Voronoi_volume_A3": 14.0}, "guest_off_that_site_A": 1.27, "guest_to_neighbours_A": {"N": [1.87, 2.0]}, "guest_Voronoi_volume_A3": 17.0, "largest_move_of_the_host_A": 0.17, "guest_Bader_charge_e": 1.63, "guest_Hirshfeld_moment_muB": 0.0, "segregation_energy_eV": -1.52}}, {"form": "in place of Ta, 3.0 Å from the plane (the tightest site)", "such_places_per_nm2": 9.55, "r²SCAN": {"site_without_the_guest": {"neighbours": "6 N at a mean 2.20 Å and 8 Ta at a mean 2.92 Å", "Voronoi_volume_A3": 10.5}, "guest_to_neighbours_A": {"N": [2.04, 2.07, 2.15, 2.23, 2.27, 2.33], "Ta": [2.78, 2.89, 2.89, 2.9, 2.91, 2.92, 2.94, 2.95]}, "guest_Voronoi_volume_A3": 10.2, "largest_move_of_the_host_A": 0.09, "guest_Bader_charge_e": 2.43, "guest_Hirshfeld_moment_muB": 0.0, "segregation_energy_eV": 0.06}}], "lowest_form": {"segregation_energy_eV": {"r²SCAN": -1.72, "PBEsol": -1.34, "RPBE": -1.58}, "agreement": "The methods agree on the sign. In r²SCAN, PBEsol and RPBE the boundary binds the guest. They span 0.38 eV, or 22% of the largest."}, "cohesion": {"method": "The cell is parted at the weakest cut that was found for the clean boundary (others may be as weak) by 13 Å of vacuum, with a dipole correction, and relaxed. The change in the work of separation is the guest's energy on the faces less that in its lowest form at the boundary (Rice and Wang's measure), so a positive one strengthens it and a negative one embrittles it. This is ideal brittle parting, with no plasticity, and it matters only as far as the guest gathers there. r²SCAN relaxed 4 of the potential's forms on the faces.", "lab_check": "Too few measurements could be compared to pass or fail our changes to cohesion in conducting compounds. r²SCAN had the right sign for 0 of 2 guests that mechanical tests find to strengthen NiAl's boundaries, or for 2 of 2 with the guest left where the cut finds it. No other compound was checked.", "doubts": ["Some of these results are doubtful; see the notes after them."], "with_the_guest_in_its_lowest_form_on_or_just_under_either_face": {"form": "0.7 Å beyond the outermost plane of a face that ends in N and Ta, with one Ta site left empty on the other face", "r²SCAN": {"site_without_the_guest": {"neighbours": "3 N at a mean 2.12 Å"}, "guest_to_neighbours_A": {"N": [2.02, 2.05], "Ta": [2.7, 2.78, 2.86, 2.96]}, "largest_move_of_the_host_A": 0.47, "guest_Bader_charge_e": 0.95, "guest_Hirshfeld_moment_muB": 0.06, "change_in_work_function_eV": 0.27, "segregation_energy_eV": -2.91}, "PBEsol": {"guest_Hirshfeld_moment_muB": 0.0}, "RPBE": {"guest_Hirshfeld_moment_muB": 0.02}, "change_in_work_of_separation_eV_per_guest": {"r²SCAN": -1.19, "PBEsol": -1.31, "RPBE": -1.11}, "at_this_coverage": {"r²SCAN": {"J_m2": -0.23, "percent_of_the_clean_work": -5.9}}, "agreement": "The methods agree on the sign. In r²SCAN, PBEsol and RPBE it lowers the work of separation of the boundary. They span 0.20 eV, or 15% of the largest."}, "with_the_guest_left_where_that_cut_finds_it": "the same form", "notes_on_the_results": {"doubts": ["In r²SCAN, on the faces, the final single point has forces of up to 0.40 eV/Å, so the form may lie somewhat lower.", "In r²SCAN, on the faces, the cell without the guest is magnetic, which may be an artefact."]}}, "structure": {"about": "The lowest form at the boundary, relaxed in r²SCAN, in Å, from the guest outwards. The boundary is normal to z.", "cell": [[5.086, 8.233, 0.0], [-5.086, 8.233, 0.0], [0.0, 0.0, 28.573]], "atoms": "Al 0.00 0.00 0.00; N 1.37 1.14 0.78; N -1.08 -0.01 1.79; Ta -1.38 -0.09 -2.25; Ta 2.38 -1.07 0.69; N 2.09 -1.11 -1.32; Ta -0.29 2.06 1.78; Ta -0.25 -2.18 1.71; Ta -2.69 -1.03 0.66; N -0.55 2.03 -2.41; N -0.44 -2.09 -2.38; N 1.43 -1.10 2.77; N 1.49 -3.06 0.80; Ta 1.11 -3.10 -1.23; N -3.13 -0.93 -1.34; Ta 1.23 -1.09 -3.26; Ta 2.26 0.95 2.78; Ta -0.27 -0.11 3.79; N -3.63 1.13 0.77; Ta 2.33 3.02 0.70; Ta -2.80 0.96 2.75; N 2.12 0.93 -3.37; Ta -2.71 3.07 0.71; N 2.12 3.39 -1.25; N -0.48 -0.12 -4.30; Ta 3.71 -0.12 -2.25; N 3.93 -0.05 1.85; N 1.42 3.04 2.78; Ta -4.06 1.02 -1.25; N -1.11 1.96 3.81; N -1.11 -2.17 3.78; Ta 1.19 2.94 -3.21; N -3.05 0.97 -3.27; N -3.10 3.18 -1.31; N -1.14 4.09 1.89; N -3.66 -1.09 2.73; N -1.16 -4.19 1.84; Ta -1.31 3.97 -2.23; Ta 2.28 -3.17 2.78; Ta -1.33 1.93 -4.33; Ta -1.29 -4.22 -2.25; N 2.06 -3.16 -3.29; Ta -1.32 -2.17 -4.32; Ta -2.80 -3.16 2.75; N 1.42 0.91 4.83; Ta -3.90 -1.10 -3.31; Ta 1.05 5.18 -1.24; Ta 2.26 -1.16 4.83; N -3.03 -3.16 -3.27; N 1.47 5.26 0.77; Ta -0.28 4.02 3.82; Ta 1.23 0.89 -5.34; Ta -0.29 -4.24 3.78; Ta -2.82 -1.15 4.82; N 2.06 -1.17 -5.36; N -0.48 3.98 -4.31; N -1.13 -0.15 5.85; N 1.42 -3.21 4.83; Ta 3.76 1.93 -4.33; N -0.49 -4.22 -4.33; N 1.42 -5.22 2.76; Ta 2.26 2.96 4.83; Ta 4.80 -0.12 3.78; N -3.67 0.90 4.82; Ta -0.28 1.91 5.86; Ta -0.28 -2.21 5.85; N -3.02 -1.17 -5.36; Ta 1.21 -5.22 -3.30; Ta -0.27 6.06 1.71; N 4.59 -0.12 -4.33; Ta -2.83 2.96 4.83; Ta 1.22 -3.22 -5.36; N 2.06 2.95 -5.33; Ta -0.31 -6.28 1.70; Ta -1.32 -0.16 -6.38; N -0.47 6.14 -2.41; Ta -3.87 0.89 -5.36; N -0.48 -6.21 -2.40; N -0.47 1.90 -6.39; N -0.47 -2.21 -6.38; N -3.03 2.96 -5.36; N 3.96 -0.15 5.86; N 1.43 5.03 4.83; N 1.41 -1.20 6.89; N -1.13 3.97 5.87; N -1.12 6.08 3.80; Ta 2.26 0.86 6.89; N -1.13 -4.26 5.85; Ta 1.22 4.99 -5.33; Ta 3.76 -0.16 -6.39; N -1.12 -6.29 3.79; Ta -2.82 0.86 6.88; Ta -1.33 6.04 -4.33; Ta 1.22 -1.21 -7.41; N 1.41 2.92 6.89; Ta -1.32 3.95 -6.38; N 2.07 0.85 -7.41; Ta -1.32 -4.27 -6.38; N -3.67 -1.20 6.88; Ta -0.28 -0.19 7.91; Ta 2.26 -3.26 6.89; Ta 1.22 2.91 -7.40; N -3.02 0.85 -7.41; Ta -2.82 -3.25 6.88; N -1.13 1.87 7.92; N -1.13 -2.25 7.91; N 2.07 -3.27 -7.41; Ta -0.28 6.03 5.86; Ta -3.86 -1.21 -7.41; N -0.47 -0.20 -8.44; Ta -0.28 -6.33 5.85; N -3.02 -3.27 -7.40; Ta -1.32 1.86 -8.44; N -0.47 6.01 -6.38; N 1.41 -5.31 6.89; Ta -1.32 -2.25 -8.44; Ta -0.28 3.93 7.92; N -0.48 -6.33 -6.39; Ta -0.28 -4.30 7.91; N 1.41 0.82 8.94; Ta 1.22 -5.32 -7.41; Ta 4.80 -0.19 7.91; Ta 2.25 -1.24 8.94; N -0.47 3.92 -8.44; Ta 3.77 1.86 -8.44; Ta -2.83 -1.24 8.94; N -0.47 -4.31 -8.44; Ta 1.23 0.81 -9.46; N 4.62 -0.20 -8.44; N 1.41 -3.30 8.94; Ta 2.25 2.88 8.94; N -3.68 0.82 8.94; N 2.07 -1.25 -9.47; Ta -2.83 2.88 8.94; N -1.13 5.99 7.92; N -3.01 -1.25 -9.46; N -1.12 -0.23 9.98; Ta 1.23 -3.30 -9.46; N 2.07 2.87 -9.46; Ta -0.30 1.84 9.98; N -1.13 -6.36 7.91; Ta -0.30 -2.28 9.97; Ta -3.85 0.81 -9.46; N 1.41 4.93 8.94; N -3.01 2.87 -9.47; Ta -1.32 5.98 -8.44; Ta -1.31 -0.23 -10.50; N -0.48 1.83 -10.50; N 3.96 -0.23 9.98; Ta 1.23 4.93 -9.46; N -0.48 -2.29 -10.50; N -1.12 3.89 9.98; N -1.12 -4.34 9.98; Ta 3.78 -0.23 -10.50; N 1.40 -1.31 11.02; Ta 2.26 0.76 11.00; Ta -1.31 3.89 -10.50; Ta -2.83 0.76 11.00; Ta -1.31 -4.34 -10.50; N 1.40 2.81 11.02; Ta -0.29 5.95 9.98; Ta 1.22 -1.30 -11.52; N -3.68 -1.31 11.02; Ta 2.26 -3.36 11.00; N 2.08 0.75 -11.55; Ta -2.83 -3.36 11.00; Ta -0.29 -6.40 9.97; Ta 1.22 2.81 -11.52; N -3.01 0.75 -11.55; Ta -0.31 -0.24 12.06; N -0.48 5.94 -10.50; N -1.16 1.75 11.90; N -1.16 -2.36 11.90; N 2.08 -3.37 -11.55; Ta -3.86 -1.30 -11.52; N -0.48 -6.41 -10.50; N 1.40 -5.42 11.02; N -0.44 -0.31 -12.43; N 3.92 1.76 11.90; Ta -0.31 3.87 12.06; N 2.08 4.86 -11.55; Ta -1.29 1.82 -12.58; Ta 1.22 -5.42 -11.52; Ta -0.31 -4.36 12.06; Ta -1.29 -2.30 -12.58; Ta 4.77 -0.24 12.06; N -0.44 3.81 -12.43; N 1.45 0.59 12.98; N -0.44 -4.42 -12.43; Ta 3.79 1.82 -12.58; N 4.64 -0.31 -12.43; N -1.16 5.87 11.90; Ta 2.39 -1.35 13.05; Ta -2.70 -1.35 13.05; N -3.63 0.59 12.98; N 1.45 -3.53 12.98; Ta 2.39 2.76 13.05; Ta -2.70 2.76 13.05; Ta 1.09 0.70 -13.57; N 2.03 -1.47 -13.51; N 1.45 4.70 12.98; N 2.03 2.65 -13.51; N -3.06 -1.47 -13.51; Ta -1.29 5.93 -12.58; Ta 1.09 -3.41 -13.57; N -3.06 2.65 -13.51; Ta -3.99 0.70 -13.57; Ta 1.09 4.82 -13.57"}, "run_times": ["relaxations with the learned potential PET-MAD, which propose the guest's sites, 3 runs (128 to 208 atoms): 79 to 154 s each on 16 vCPUs (AMD EPYC, Intel Xeon).", "r²SCAN relaxation, 3 runs (128 atoms): 194 to 457 s each on 8 vCPUs (AMD EPYC).", "r²SCAN single point, with a search for lower electronic states, in the DFT code (128 atoms): 44 s on one H200.", "r²SCAN single point, with a search for lower electronic states, in the DFT code, 2 runs (128 atoms): 491 to 1,562 s each on 16 vCPUs (AMD EPYC, Intel Xeon).", "PBEsol stresses of the perfect crystal, for its lattice, in the DFT code (2 atoms): 7 s on 16 vCPUs (AMD EPYC).", "PBEsol single point, with a search for lower electronic states, in the DFT code (128 atoms): 314 s on 16 vCPUs (AMD EPYC).", "PBEsol single point, with a search for lower electronic states, in the DFT code (128 atoms): 30 s on one H200.", "RPBE stresses of the perfect crystal, for its lattice, in the DFT code (2 atoms): 10 s on 16 vCPUs (AMD EPYC).", "RPBE single point, with a search for lower electronic states, in the DFT code (128 atoms): 331 s on 16 vCPUs (AMD EPYC).", "RPBE single point, with a search for lower electronic states, in the DFT code (128 atoms): 25 s on one H200.", "r²SCAN relaxation, in which at least one calculation stopped for want of memory, 7 runs: 297 to 608 s each on 8 vCPUs (AMD EPYC, AMD EPYC 9755, Intel Xeon 6975P-C).", "r²SCAN relaxation (208 atoms): 459 s on 16 vCPUs (Intel Xeon).", "r²SCAN relaxation, 16 runs (208 to 432 atoms): 18 to 40 s each on one H100.", "r²SCAN single point, with a search for lower electronic states, in the DFT code, in which at least one calculation stopped for want of memory (208 atoms): 21,180 s on 16 vCPUs (AMD EPYC).", "r²SCAN single point, with a search for lower electronic states, in the DFT code, 9 runs (128 to 432 atoms): 40 to 620 s each on one H100.", "PBEsol single point, with a search for lower electronic states, in the DFT code, 4 runs (208 atoms): 36 to 154 s each on one H100.", "RPBE single point, with a search for lower electronic states, in the DFT code, 4 runs (208 atoms): 37 to 230 s each on one H100."]}